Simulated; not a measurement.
{"formula": "MgRh6In5", "space_group": "Cmmm", "property": "electric field gradients and quadrupole couplings", "method": {"name": "r²SCAN", "program": "dft", "known_error": "In our tests on 74 crystals, 83 quadrupole couplings of various elements lay typically 10% from the measured ones, and within 25% four times in five, though small ones can be far off."}, "notes": ["The gradients are for atoms at rest. Vzz is the tensor's principal value of largest size. A coupling is the size of eQVzz/h, for the isotope's tabulated quadrupole moment Q (Stone, IAEA, INDC(NDS)-0833, 2021). A site's number counts its element's sites in the structure's order.", "Spin–orbit coupling is left out, which can move the gradients at and beside In. In our tests it moved some heavy elements' by next to nothing, and Bi's in Bi₂Se₃ by over half."], "caution": "Some of these results are doubtful; see the notes after them.", "structure": {"cell": {"a": 4.501, "b": 13.506, "c": 6.38}, "sites": [["Mg", "2a", 0, 0, 0], ["Rh", "4l", 0, 0.5, 0.2522], ["Rh", "8n", 0, 0.1674, 0.249], ["In", "2d", 0, 0, 0.5], ["In", "4i", 0, 0.3369, 0], ["In", "4j", 0, 0.3333, 0.5]], "relaxed_in": "r²SCAN", "starting_structure": "a calculated one from the Alexandria database"}, "values": {"sites": {"Mg": {"Vzz_1e21_V_per_m2": 0.03}, "Rh1": {"Vzz_1e21_V_per_m2": null}, "Rh2": {"Vzz_1e21_V_per_m2": 0.32, "asymmetry": 0.84}, "In1": {"Vzz_1e21_V_per_m2": -2.98, "asymmetry": 0.37, "Vzz_axis": "along c", "isotope": "115In", "quadrupole_coupling_size_MHz": 55.7, "highest_NQR_line_MHz": 9.17}, "In2": {"Vzz_1e21_V_per_m2": 1.44, "asymmetry": 0.42, "Vzz_axis": "along c", "isotope": "115In", "quadrupole_coupling_size_MHz": 26.9, "highest_NQR_line_MHz": 4.42}, "In3": {"Vzz_1e21_V_per_m2": -0.39, "asymmetry": 0.23, "Vzz_axis": "along b", "isotope": "115In", "quadrupole_coupling_size_MHz": 7.24, "highest_NQR_line_MHz": 1.2}}}, "ground_state": {"method": "r²SCAN", "program": "dft", "energy_above_hull_meV_per_atom": 0, "magnetic_order": "none"}, "notes_on_the_results": {"notes": ["In 10²¹ V/m², Vzz comes out as +0.19 (asymmetry 0.81) at Rh1. That isn't given as a value, since it changes much with the k-points.", "At In3, a coarser mesh of k-points changes the gradient by 13%.", "By Löwdin's projections, In1's p orbital along the axis of Vzz holds 0.83 electrons, and the two across it 0.69 each on average; In2's p orbital along the axis of Vzz holds 0.70 electrons, and the two across it 0.77 each on average; In3's p orbital along the axis of Vzz holds 0.71 electrons, and the two across it 0.71 each on average. These counts move charge from anions to cations, so they compare only between sites with like neighbours, and to about 0.03 electron. In our tests an imbalance of under 0.2 electron followed the gradient poorly.", "At Mg and Rh2, a coarser mesh of k-points may change the gradient by up to a quarter, or by 0.04 × 10²¹ V/m² where it is small.", "At Mg the asymmetry comes out as 0.60, and 25Mg's coupling and highest NQR line as 0.126 and 0.036 MHz. Only Vzz is given as a value, and it shows only that the gradient is near zero, since in a metal so small a one may be mostly the k-mesh's noise.", "Where the asymmetry is near 1, Vzz's sign and axis say little."]}, "run_times": {"this_property": ["r²SCAN single point with electric field gradients, 2 runs (12 atoms): 15 s (480 k-points) and 19 s (960 k-points) on 16 vCPUs (AMD EPYC).", "r²SCAN single point (12 atoms, 480 k-points): 18 s on 16 vCPUs (AMD EPYC).", "Together these used 14 vCPU-minutes."]}}